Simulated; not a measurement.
{"formula": "HfNb3Sn2C2", "space_group": "P3m1", "property": "electric field gradients and quadrupole couplings", "method": {"name": "r²SCAN", "program": "dft", "known_error": "In our tests on 74 crystals, 83 quadrupole couplings of various elements lay typically 10% from the measured ones, and within 25% four times in five, though small ones can be far off."}, "notes": ["The gradients are for atoms at rest. Vzz is the tensor's principal value of largest size. A coupling is the size of eQVzz/h, for the isotope's tabulated quadrupole moment Q (Stone, IAEA, INDC(NDS)-0833, 2021). A site's number counts its element's sites in the structure's order.", "Spin–orbit coupling is left out, which can move the gradients at and beside Hf and Sn. In our tests it moved some heavy elements' by next to nothing, and Bi's in Bi₂Se₃ by over half.", "The remaining notes are on the crystal's structure and ground state.", "r²SCAN puts grey tin, the reference for Sn, about 0.1 eV per atom too far below white tin, the metal (against the real difference in Mehl et al., arXiv:2010.07168). So a metal's formation energy can be about 0.1 eV too high for each Sn atom, as our fit to measured intermetallics also finds, with a wide scatter. That changes its energy above the hull only where elemental Sn is a competing phase."], "caution": "Some of these results are doubtful; see the notes after them.", "values": {"sites": {"Hf": {"Vzz_1e21_V_per_m2": 10.5, "asymmetry": 0.0, "isotope": "177Hf", "quadrupole_coupling_size_MHz": 857, "highest_NQR_line_MHz": 184}, "Nb1": {"Vzz_1e21_V_per_m2": 1.43, "asymmetry": 0.0, "Vzz_axis": "along c", "isotope": "93Nb", "quadrupole_coupling_size_MHz": 11.1, "highest_NQR_line_MHz": 1.84}, "Nb2": {"Vzz_1e21_V_per_m2": 2.2, "asymmetry": 0.0, "Vzz_axis": "along c", "isotope": "93Nb", "quadrupole_coupling_size_MHz": 17.0, "highest_NQR_line_MHz": 2.84}, "Nb3": {"Vzz_1e21_V_per_m2": 1.65, "asymmetry": 0.0, "Vzz_axis": "along c", "isotope": "93Nb", "quadrupole_coupling_size_MHz": 12.8, "highest_NQR_line_MHz": 2.13}, "Sn1": {"Vzz_1e21_V_per_m2": -26.1, "asymmetry": 0.0}, "Sn2": {"Vzz_1e21_V_per_m2": -26.1, "asymmetry": 0.0}, "C1": {"Vzz_1e21_V_per_m2": 0.06, "asymmetry": 0.0}, "C2": {"Vzz_1e21_V_per_m2": 0.06, "asymmetry": 0.0}}}, "structure": {"cell": {"a": 3.265, "c": 14.03}, "sites": [["Hf", "1a", 0, 0, 0], ["Nb", "1a", 0, 0, 0.3359], ["Nb", "1b", "1/3", "2/3", 0.4982], ["Nb", "1b", "1/3", "2/3", 0.827], ["Sn", "1a", 0, 0, 0.6629], ["Sn", "1b", "1/3", "2/3", 0.1718], ["C", "1c", "2/3", "1/3", 0.417], ["C", "1c", "2/3", "1/3", 0.9123]], "relaxed_in": "r²SCAN", "starting_structure": "a calculated one from the Open Quantum Materials Database"}, "ground_state": {"method": "r²SCAN", "program": "dft", "energy_above_hull_meV_per_atom": 9, "magnetic_order": "none"}, "notes_on_the_results": {"notes": ["By Löwdin's projections, Nb1's d orbitals hold 4.21 electrons, and dxy + dx²−y² − (dxz + dyz)/2 − dz² is −0.08, with z along the axis of Vzz; Nb2's d orbitals hold 4.21 electrons, and dxy + dx²−y² − (dxz + dyz)/2 − dz² is −0.05, with z along the axis of Vzz; Nb3's d orbitals hold 4.18 electrons, and dxy + dx²−y² − (dxz + dyz)/2 − dz² is −0.06, with z along the axis of Vzz. These counts move charge from anions to cations, so they compare only between sites with like neighbours, and to about 0.03 electron. A positive imbalance makes Vzz more positive, but uneven p orbitals, which aren't counted, often outweigh it.", "At Hf, Sn1, Sn2, C1 and C2, a coarser mesh of k-points may change the gradient by up to a quarter, or by 0.04 × 10²¹ V/m² where it is small."]}, "run_times": {"this_property": ["r²SCAN single point with electric field gradients, 2 runs (8 atoms): 15 s (1,805 k-points) and 35 s (3,528 k-points) on 16 vCPUs (AMD EPYC).", "r²SCAN single point (8 atoms, 900 k-points): 40 s on 4 vCPUs (AMD EPYC).", "Together these used 16 vCPU-minutes."]}}